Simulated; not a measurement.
{"formula": "ZnSiO3", "space_group": "C2/c", "property": "doping limits", "method": {"name": "r²SCAN supercells of the charged native defects, at one k-point, corrected for their size, and set against HSE06's band edges", "program": "VASP 6.6.1, with our DFT code for the band edges and the permittivity, and pydefect 0.10.1 for the correction", "known_error": "Where two crystals' limits differed by 0.75 eV or more, the one with the lower value had reached the higher measured carrier density in 26 of 26 p-type pairs, mostly against three oxides, and 36 of 47 n-type ones, and in wide gaps the limits can be too hopeful by 0.7 eV or more."}, "notes": ["The limits are from vacancies of Zn, Si and O; interstitial Zn, Si and O; the antisites O on Zn, O on Si, Zn on O, Si on O, Si on Zn and Zn on Si. Net charges are in brackets, with any spin. With its electrons paired, each is taken at its usual charges, or, if it has none, at growing charges of both signs, up to one that is too great for it, and beyond 4 only as far as its ions' full charges lead. Unpaired electrons are tried where one of those states has a level for them. A listed state needn't be the defect's stable one anywhere in the gap, and at a high charge may include carriers that the host traps beside it. The supercell has 80 atoms, and its images lie 9.8 Å apart. There, at one mean-value k-point, away from Γ, VASP relaxed 116 defect structures with PBEsol, and then, with r²SCAN, each defect's best at each charge that it held. A relaxation stops, often at its first step in the second functional, once it is predicted to gain under 4 meV more in the first or 8 meV in the second, and that gain is counted. One that runs out of steps may have up to 50 meV left. The size correction (after Kumagai and Oba) uses a static permittivity of 6.1 to 9.9 by axis.", "A limit is the Fermi level at which the first of these native defects costs nothing, and says nothing of whether a dopant dissolves or is shallow.", "The remaining notes are on the crystal's structure and ground state.", "The measured crystal that matches it was made under high pressure, and may be only metastable at normal pressure.", "The gap in r²SCAN is typically 20 to 30% too narrow, by our tests."], "caution": "Some of these results are doubtful; see the notes after them.", "structure": {"cell": {"a": 9.8, "b": 9.204, "c": 5.294, "beta": 111.72}, "sites": [["Zn", "4e", 0, 0.109, 0.25], ["Zn", "4e", 0, 0.766, 0.25], ["Si", "8f", 0.1976, 0.4154, 0.2334], ["O", "8f", 0.1207, 0.2606, 0.1253], ["O", "8f", 0.1231, 0.0865, 0.644], ["O", "8f", 0.1448, 0.4735, 0.4737]], "relaxed_in": "r²SCAN", "starting_structure": "a measured one from the Crystallography Open Database"}, "values": {"host_band_gap_eV": 5.54, "p_type_limit_above_valence_band_eV": null, "n_type_limit_below_conduction_band_eV": 0.71, "growth_for_these_limits": "the best for each doping", "are_only_lower_bounds": true}, "ground_state": {"method": "r²SCAN", "program": "our DFT code", "energy_above_hull_meV_per_atom": 28, "magnetic_order": "none"}, "notes_on_the_results": {"notes": ["Aligned by the mean electrostatic potential, HSE06's valence-band top lies 0.98 eV below r²SCAN's, and its conduction-band bottom 0.37 eV above r²SCAN's, whose gap is 4.19 eV with the supercell's settings. The chemical potentials are bounded by the crystal's competing phases, calculated in our DFT code with r²SCAN at 0 K, and by O₂ at 1000 K and 1 bar, with free energies from CODATA and the NIST-JANAF tables. Any lower form of its own formula is ignored. These energies put the crystal 28 meV per atom above its competing phases of other formulas, which is within the functional's error, so it is taken as level with them, which narrows the chemical potentials' range or fixes them.", "p-type limit: not settled, since the whole cell rearranged around one form of the O vacancy (2+) and one form of Zn on O (4+), which might pin first. The structures that did settle put it at 1.55 eV or more, counted from the valence-band top into the gap. With the Fermi level at that value, Si on Zn (2+) costs nothing. This is with chemical potentials, counted from the elements at 0 K, of −2.29 eV for Zn, −6.86 eV for Si and −1.10 eV for O, in equilibrium with O₂ gas at 1000 K and 1 bar, solid SiO₂ from the Materials Project and solid Zn₂SiO₄ from the Materials Project.", "In that growth, with the Fermi level at the valence-band top, the formation energies, in the order in which the donors would pin it, are −3.11 eV for Si on Zn (2+), −2.53 eV for interstitial Zn (2+), −2.06 eV for the O vacancy (2+), −3.10 eV for Zn on O (4+), −2.95 eV for interstitial Si (4+), −1.17 eV for Zn on O (3+, spin 1/2), −1.41 eV for Si on O (6+), 0.93 eV for Si on O (5+, spin 1/2), 1.28 eV for Si on O (4+), 1.47 eV for interstitial Si (3+, spin 1/2), 1.28 eV for Zn on O (2+), 4.30 eV for Si on O (3+, spin 1/2), 1.76 eV for the O vacancy (+, spin 1/2), 7.00 eV for Si on O (2+), 4.55 eV for O on Zn (+, spin 1/2), 5.75 eV for Zn on O (+, spin 1/2) and 7.47 eV for O on Si (+, spin 1/2). For a lower form of Si on O (4+) and a lower form of Si on O (6+) there is only a rough estimate from PBEsol, by which each would pin the Fermi level later. Si on Zn (2+) has 4 O at 1.62 to 1.67 Å, where Zn had 4 O at 1.91 to 2.03 Å, and lies 0.3 Å off the site.", "n-type limit: 0.71 eV, counted from the conduction-band bottom into the gap. With the Fermi level there, the Zn vacancy (2−) costs nothing. This is with chemical potentials, counted from the elements at 0 K, of 0.00 eV for Zn, −2.29 eV for Si and −3.39 eV for O, in equilibrium with elemental Zn, solid SiO₂ from the Materials Project and solid Zn₂SiO₄ from the Materials Project.", "In that growth, with the Fermi level at the conduction-band bottom, the formation energies, in the order in which the acceptors would pin it, are −1.43 eV for the Zn vacancy (2−), −0.84 eV for Zn on Si (2−), −0.20 eV for interstitial O (2−), 0.37 eV for O on Zn (4−), 2.31 eV for O on Zn (3−, spin 1/2), 5.01 eV for O on Si (4−), 5.72 eV for Zn on O (4−), 5.01 eV for Zn on O (3−, spin 1/2), 3.80 eV for O on Zn (2−), 4.44 eV for Zn on O (2−), 6.82 eV for O on Si (3−, spin 1/2), 2.31 eV for Zn on Si (−, spin 1/2), 2.31 eV for the Zn vacancy (−, spin 1/2), 5.32 eV for Si on O (2−), 2.90 eV for interstitial O (−, spin 1/2), 8.64 eV for O on Si (2−), 4.85 eV for Zn on O (−, spin 1/2), 6.16 eV for Si on O (−, spin 1/2), 6.52 eV for O on Zn (−, spin 1/2) and 10.82 eV for O on Si (−, spin 1/2). Where a defect costs more at a greater charge, by these energies it never takes that charge with the Fermi level in the gap. For the Si vacancy (4−), a lower form of O on Zn (4−), O on Si (6−) and O on Si (5−) there is only a rough estimate from PBEsol, by which each would pin the Fermi level later. Around the Zn vacancy (2−), its 4 nearest O (at first 1.91 to 2.03 Å away) move by up to 0.4 Å outwards.", "HSE06 often falls short in a gap this wide. DD-RSH-CAM, a hybrid whose exact exchange follows the crystal's screening in r²SCAN, puts the band edges 7.8 eV apart, by our DFT code and without spin–orbit coupling. In oxides that is often 0.5 eV or more too wide. With its edges in place of HSE06's, the same defects would give an n-type limit of 1.28 eV. That can't be trusted across so large a difference, but the limits from HSE06 are probably too hopeful.", "O on Zn (2+) and O on Si (2+) are left out, since each doesn't hold that charge here, and takes electrons from the valence band or from distant atoms. Si on O (4−) and Si on O (3−) are left out, since each doesn't hold that charge here, and gives electrons to the conduction band or to distant atoms. Whether a defect holds a charge was tested only in PBEsol or r²SCAN, so a state that is left out might be held with the Fermi level between r²SCAN's band edge and HSE06's. A hole or an electron in a wide orbital that is made of a band's own states is taken to move with that band's edge from r²SCAN to HSE06. The formation energies above include that change, which is 0.37 eV for interstitial Si (3+, spin 1/2) and 0.98 eV for O on Si (+, spin 1/2)."]}, "run_times": {"this_property": ["Our DFT code, r²SCAN single point (20 atoms, 45 k-points): 14 s on 4 vCPUs (Intel Xeon Platinum 8259CL).", "Our DFT code, HSE06 single point with band energies (20 atoms, 24 k-points, bands at 1 k-point): 40 s on 16 vCPUs (AMD EPYC).", "Our DFT code, r²SCAN single point with band energies (20 atoms, 90 k-points, bands at 4 k-points): 15 s on 4 vCPUs (AMD EPYC).", "Our DFT code, r²SCAN DFPT Γ-point phonons, permittivity and Born charges with their ground state (20 atoms, 45 k-points, further k-points of its own for the field's response): 4 s on one H100 GPU.", "pydefect, finite-size charge corrections, 154 runs: 2 to 4 s each on 4 vCPUs, summing to 6.0 min.", "Our DFT code, r²SCAN DFPT permittivity and Born charges with their ground state (20 atoms, 45 k-points, further k-points of its own for the field's response): 31 s on 4 vCPUs (Intel Xeon 6975P-C).", "Our DFT code, RPA@r²SCAN dielectric matrix at one q-point with its ground state (20 atoms, 3 k-points, 925 empty bands, 150 eV screening cutoff): 18 s on 16 vCPUs (AMD EPYC).", "Our DFT code, DD-RSH-CAM single point (20 atoms, 24 k-points): 57 s on 16 vCPUs (AMD EPYC).", "Our DFT code, DD-RSH-CAM's screened stand-in single point with band energies (20 atoms, 24 k-points, bands at 1 k-point): 50 s on 16 vCPUs (AMD EPYC).", "Its runs, timed or not, include those on the perfect crystal, and any on an element, but not those behind its hull of competing phases."]}}